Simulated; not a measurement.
{"formula": "Ac2MgZrO6", "space_group": "P2_1/c", "property": "electric field gradients and quadrupole couplings", "method": {"name": "r²SCAN", "program": "dft", "known_error": "In our tests on 74 crystals, 83 quadrupole couplings of various elements lay typically 10% from the measured ones, and within 25% four times in five, though small ones can be far off."}, "notes": ["The gradients are for atoms at rest. Vzz is the tensor's principal value of largest size. A coupling is the size of eQVzz/h, for the isotope's tabulated quadrupole moment Q (Stone, IAEA, INDC(NDS)-0833, 2021). A site's number counts its element's sites in the structure's order.", "We haven't compared a gradient at Ac with measurement, so the known error doesn't cover it.", "The values leave out spin–orbit coupling.", "The remaining notes are on the crystal's structure and ground state.", "The gap in r²SCAN is typically 20 to 30% too narrow, by our tests."], "caution": "Some of these results are doubtful; see the notes after them.", "values": {"sites": {"Mg": {"Vzz_1e21_V_per_m2": -0.102, "asymmetry": 0.9, "Vzz_axis": "at 30° to its shortest bond (to O)", "isotope": "25Mg", "quadrupole_coupling_size_MHz": 0.489, "highest_NQR_line_MHz": 0.131}, "Ac": {"Vzz_1e21_V_per_m2": -24.2, "asymmetry": 0.28}, "Zr": {"Vzz_1e21_V_per_m2": -1.38, "asymmetry": 0.89, "isotope": "91Zr", "quadrupole_coupling_size_MHz": 5.89, "highest_NQR_line_MHz": 1.58}, "O1": {"Vzz_1e21_V_per_m2": 1.79, "asymmetry": 0.67, "isotope": "17O", "quadrupole_coupling_size_MHz": 1.11, "highest_NQR_line_MHz": 0.31}, "O2": {"Vzz_1e21_V_per_m2": 1.71, "asymmetry": 0.67, "isotope": "17O", "quadrupole_coupling_size_MHz": 1.06, "highest_NQR_line_MHz": 0.296}, "O3": {"Vzz_1e21_V_per_m2": 1.35, "asymmetry": 0.83, "isotope": "17O", "quadrupole_coupling_size_MHz": 0.838, "highest_NQR_line_MHz": 0.228}}}, "structure": {"cell": {"a": 5.802, "b": 5.817, "c": 10.036, "beta": 125.19}, "sites": [["Mg", "2a", 0, 0, 0], ["Ac", "4e", 0.2424, 0.029, 0.7491], ["Zr", "2d", 0.5, 0, 0.5], ["O", "4e", 0.1772, 0.2159, 0.4595], ["O", "4e", 0.2415, 0.7174, 0.4579], ["O", "4e", 0.328, 0.0182, 0.2508]], "relaxed_in": "r²SCAN", "starting_structure": "a calculated one from the Alexandria database"}, "ground_state": {"method": "r²SCAN", "program": "dft", "energy_above_hull_meV_per_atom": 0, "magnetic_order": "none"}, "notes_on_the_results": {"notes": ["Where the asymmetry is near 1, Vzz's sign and axis say little."]}, "run_times": {"this_property": ["r²SCAN single point with electric field gradients (20 atoms, 150 k-points): 14 s on 16 vCPUs (Intel Xeon)."]}}